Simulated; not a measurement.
{"formula": "NaCoTiSe3", "space_group": "P2_1/m", "property": "refractive index and optical absorption", "method": {"name": "r²SCAN by independent particles, moved to HSE06's gap, without excitons, local fields, phonons or spin–orbit coupling", "program": "dft", "known_error": "We have no test on magnets, and in our tests on 54 other crystals with direct gaps over 1.2 eV, it missed the refractive index measured below the gap by 3% on average."}, "notes": ["In a magnet one shift for all transitions is crude, and those within an ion's own shell, which colour many such crystals, are missing. Its magnetic order, with its orbitals, has less symmetry than the given structure, and so adds to any difference between polarisations. Domains, or warmth, would average that part out.", "HSE06 can open a false gap in a magnetic chalcogenide, pnictide or intermetallic compound of V, Cr, Fe, Co or Ni that is really a metal, or make a real gap far too wide: in one of our tests three times the measured one.", "The onsets share the error of HSE06's gap. In our tests on 44 magnetic insulators of 3d metals, HSE06 missed the measured gap, mostly an edge of absorption, by 0.7 eV on average, and was usually too wide.", "The remaining notes are on the crystal's structure and ground state.", "r²SCAN's large moments can open a gap in a chalcogenide or pnictide of Fe, Co or Ni that is really a metal, as FeSe is, though a real gap may also be over twice as wide.", "r²SCAN can choose the wrong magnetic order, or give one to a crystal that really has none.", "r²SCAN puts the magnetic metals Cr, Fe and Co too low in energy beside many of their compounds, so this crystal's energy above the hull may be too high."], "caution": "The crystal's structure or ground state is in some doubt; see the notes after the results.", "values": {"refractive_index_at_long_wavelengths": 3.45, "electronic_permittivity": 11.9, "refractive_index_at_589_nm": 3.19, "refractive_index_at_589_nm_by_polarisation": {"at 43° from b": 3.19, "at 19° from a": 3.0, "at 37° from c": 3.44}, "birefringence_at_long_wavelengths": 1.013, "birefringence_at_589_nm": 0.441, "abbe_number": null, "onset_of_direct_absorption_at_1_per_μm_eV": 0.97, "onset_above_band_gap_eV": 0.18, "onset_of_direct_absorption_at_10_per_μm_eV": 1.27, "direct_absorption_at_589_nm_per_μm": 32, "efficiency_of_an_ideal_solar_cell_0.5_μm_thick_by_direct_absorption_percent": 23.3}, "structure": {"cell": {"a": 7.774, "b": 3.663, "c": 9.35, "beta": 109.39}, "sites": [["Na", "2e", 0.2439, 0.25, 0.2667], ["Co", "2e", 0.0791, 0.25, 0.6023], ["Ti", "2e", 0.694, 0.25, 0.1716], ["Se", "2e", 0.0882, 0.25, 0.8569], ["Se", "2e", 0.5567, 0.25, 0.8676], ["Se", "2e", 0.7476, 0.25, 0.4535]], "relaxed_in": "r²SCAN", "starting_structure": "a calculated one from the Alexandria database"}, "ground_state": {"method": "r²SCAN", "program": "dft", "energy_above_hull_meV_per_atom": 1, "magnetic_order": "antiferromagnetic"}, "notes_on_the_results": {"notes": ["Every transition is moved up by 0.47 eV, which makes the least direct gap 0.96 eV, as in HSE06. The band gap in HSE06 is 0.79 eV, and without phonons nothing is absorbed between the two.", "The transition across r²SCAN's least direct gap is weak: its Kane energy 2|p|²/m is 0.02 eV, as a mean over polarisations. The first transition at that point whose mean Kane energy is 1 eV or more lies 1.85 eV higher.", "Some polarisation reaches 1 per μm at 0.96 eV, and at 1.05 eV all of them do, a spread of 0.10 eV. The first polarisation lies at 53° from a and the last at 47° from b, 82° apart.", "Up to 8 eV, the mean ε₂, smoothed by 0.1 eV, has peaks of 9.4 at 1.7 eV and 7.3 at 4.1 eV.", "Light of 589 nm lies above the direct gap, so the index there is the real part of a complex one, which we haven't tested and which can change fast with the wavelength. The mean index doesn't rise from 656 nm to 486, where it is 3.22 and 2.94, so it has no Abbe number.", "Sunlight (AM1.5G) offers 55.1 mA/cm² above the band gap of 0.79 eV, of which a film 500 nm thick on a mirror, with no reflection at its front, absorbs 50.0 by direct transitions. With only the radiative loss of a perfect absorber with that gap, a film's efficiency would be 23.3%.", "The remaining notes are on the crystal's structure and ground state.", "In its magnetic order, a distortion shifts atoms by up to 0.01 Å, which is averaged out in the structure that is given."]}, "run_times": {"this_property": ["HSE06 single point with band energies, 3 runs (24 atoms, 18 k-points, spin-polarised): from 77 s to 2.0 min (both of those: bands at 8 k-points) on 32 vCPUs, summing to 5.0 min.", "PBEsol+U single point, 2 runs (24 atoms, 8 k-points, spin-polarised): 26 to 32 s each on 4 vCPUs (Intel Xeon).", "PBEsol+U search for the lowest filling of the orbitals (24 atoms, 8 k-points, spin-polarised, light settings): 13 min on 4 vCPUs (Intel Xeon).", "r²SCAN single point with independent-particle optics (24 atoms, 96 k-points, 308 bands, k·p interpolation between the k-points, spin-polarised): 5.4 min on 16 vCPUs (Intel Xeon).", "r²SCAN single point with independent-particle optics (24 atoms, 96 k-points, 1 k-point for the optics, 70 empty bands, spin-polarised): 3.6 min on 16 vCPUs (Intel Xeon).", "Together these used 6.0 vCPU-hours."]}}